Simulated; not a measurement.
{"formula": "CaIn2F8", "space_group": "C2/m", "property": "dielectric response", "method": {"name": "r²SCAN perturbation theory, at 0 K", "program": "dft", "known_error": "In our tests against measurements, in r²SCAN, electronic permittivities of main-group and closed-shell compounds were typically 4% too high (65 crystals), and static ones under 20 were 4% off (85, mostly measured at room temperature)."}, "notes": ["The indices and the reflectance, at normal incidence, hold well below the gap and above the vibrations, and the polarisability is by Clausius and Mossotti's relation. A single permittivity is a mean over directions, and the single index and the reflectance follow from the mean electronic permittivity. The principal indices are listed lowest first, and the birefringence is their spread.", "Tensors have x along a and y in the plane of a and b, and a Born tensor is that of the atom at its site's listed position, with a row for each direction of the field. An element's sites are numbered in the structure's order.", "The listed frequencies are harmonic, at Γ and transverse, with each degenerate set given once. Stability away from Γ wasn't calculated.", "The remaining notes are on the crystal's structure and ground state.", "The gap of a halide in r²SCAN is typically 25 to 35% too narrow, by our tests."], "values": {"static_permittivity": 7.39, "electronic_permittivity": 2.2, "ionic_permittivity": 5.19, "refractive_index": 1.48, "principal_refractive_indices": [1.456, 1.481, 1.51], "birefringence": 0.054, "reflectance_below_the_gap": 0.038, "electronic_polarisability_Å3_per_formula_unit": 10.9, "static_permittivity_tensor": [[5.89, 0, 0.81], [0, 10.6, 0], [0.81, 0, 5.67]], "electronic_permittivity_tensor": [[2.27, 0, -0.04], [0, 2.19, 0], [-0.04, 0, 2.13]], "born_charges_e": [{"site": "Ca", "mean": 2.48, "tensor": [[2.63, 0, 0.04], [0, 2.03, 0], [-0.09, 0, 2.79]]}, {"site": "In", "mean": 3.16, "tensor": [[3.35, 0, -0.11], [0, 3.43, 0], [-0.07, 0, 2.7]]}, {"site": "F1", "mean": -1.1, "tensor": [[-1.41, 0, 0.48], [0, -0.76, 0], [0.54, 0, -1.13]]}, {"site": "F2", "mean": -1.03, "tensor": [[-1.45, 0, 0.11], [0, -0.73, 0], [0.08, 0, -0.92]]}, {"site": "F3", "mean": -1.13, "tensor": [[-0.9, 0.09, -0.25], [0.09, -1.47, -0.13], [-0.25, -0.1, -1.02]]}], "infrared_active_frequencies_cm-1": [67, 127, 132, 180, 199, 234, 249, 276, 286, 303, 331, 361, 373, 469, 552], "permittivity_that_each_adds": [0.59, 1.48, 0.7, 0.3, 0.53, 0.0, 0.13, 0.19, 0.04, 0.31, 0.15, 0.4, 0.11, 0.11, 0.15], "other_optical_frequencies_cm-1": [75, 85, 111, 135, 192, 194, 207, 229, 294, 299, 405, 419, 422, 451, 568], "highest_polar_longitudinal_frequency_cm-1": 628}, "structure": {"cell": {"a": 8.886, "b": 6.689, "c": 5.512, "beta": 103.21}, "sites": [["Ca", "2a", 0, 0, 0], ["In", "4i", 0.3192, 0, 0.5561], ["F", "4i", 0.1883, 0, 0.811], ["F", "4i", 0.438, 0, 0.2683], ["F", "8j", 0.1433, 0.1921, 0.3206]], "relaxed_in": "r²SCAN", "starting_structure": "a calculated one from the Alexandria database"}, "ground_state": {"method": "r²SCAN", "program": "dft", "energy_above_hull_meV_per_atom": 33, "magnetic_order": "none"}, "notes_on_the_results": {"notes": ["Of the 5.19 that the ions add to the mean permittivity, 1.48 comes from the vibration at 127 cm⁻¹ (kinetic energy 51% Ca and 48% F), 0.70 from that at 132 cm⁻¹ (85% F) and 0.59 from that at 67 cm⁻¹ (97% F). The polar vibrations' mean frequency, weighted by what each adds and taken over inverse squares, is 131 cm⁻¹.", "The lowest optical vibration's kinetic energy is 97% F, and the highest one's 93% F.", "The structure's symmetry forbids piezoelectricity."]}, "run_times": {"this_property": ["r²SCAN DFPT Γ-point phonons, permittivity and Born charges with their ground state (11 atoms, 60 k-points, further k-points of its own for the field's response): 20 s on 16 vCPUs (AMD EPYC)."]}}